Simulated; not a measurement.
{"formula": "Ag2HgSnTe3S", "space_group": "Cm", "property": "lattice thermal conductivity", "of": {"temperature_K": 300}, "method": {"name": "the phonons' Boltzmann equation with three-phonon, four-phonon and isotope scattering, and wave-like tunnelling between branches, on forces from r²SCAN+rVV10", "program": "The DFT code, phono3py 4.13 and FourPhonon 1.3, with our own scripts for the force constants", "known_error": "In our test of r²SCAN near 300 K on 7 crystals with such strongly damped phonons, it was typically a factor of 1.4 from the measured value, and mostly too low."}, "notes": ["Te and S are ordered here on sites with like surroundings, over which a real sample may mix them at random. The conductivity is the ordered model's. Scattering by disorder is left out, so the disordered alloy's may be several times lower, above all where it mixes unlike masses.", "The conductivity is a mean over directions, for the perfect lattice as it is at 0 K, whether or not that survives to this temperature.", "The force constants were fitted to the forces in 178 randomly displaced supercells, without the long-range forces of Born charges, for which the crystal's gap in r²SCAN+rVV10 is too narrow.", "The strongest bonds set the cubic forces' share, which says little of a loosely held atom.", "The carriers' medians are weighted by the heat that each mode carries, and that of the free path needn't be the product of the other two. These medians follow whichever modes still carry the heat, so more scattering can raise them.", "Branches are counted from the lowest at each wavevector.", "The phonons' mesh has 1,458 wavevectors, and a listed mode's share of the heat is that of all its equivalent wavevectors together. The modes nearest Γ also stand for the longer waves that the mesh misses, so their shares, and those of the lowest frequencies, depend on the mesh. The four-phonon rates are sampled at random, so the lifetime and share of a mode that is scattered mostly that way can be far off.", "Tunnelling between branches is in the conductivity, and is left out of the shares of the heat and of the medians.", "The grains' walls are taken to scatter every phonon. The values by axis within one grain have the bulk crystal's tunnelling.", "An element's sites are numbered in the order in which the structure lists them.", "Wavevectors q are in the reciprocal axes of the conventional cell.", "The values leave out spin–orbit coupling.", "The remaining notes are on the crystal's structure and ground state.", "The ground state's two gaps alone don't show whether spin–orbit coupling has inverted the bands.", "r²SCAN+rVV10 puts Cu's and Ag's filled d levels too high, so such a compound's gap is typically 0.6 to 1.1 eV too narrow, and can close."], "caution": "Some of these results are doubtful; see the notes after them.", "values": {"conductivity_W_per_m_K": 0.39, "conductivity_by_axis_W_per_m_K": {"a": 0.37, "b": 0.4, "c": 0.4}, "principal_conductivities_W_per_m_K": [0.36, 0.4, 0.4], "isotopically_pure_conductivity_W_per_m_K": 0.39, "conductivity_in_100_nm_grains_W_per_m_K": 0.31, "conductivity_by_axis_within_one_100_nm_grain_W_per_m_K": {"a": 0.3, "b": 0.33, "c": 0.32}, "frequency_below_which_heat_is_carried_in_100_nm_grains_cm-1": {"50%": 19, "90%": 70}, "percent_of_heat_by_the_lowest_three_branches_in_100_nm_grains": 60, "lattice_thermal_diffusivity_mm2_per_s": 0.29, "isochoric_heat_capacity_MJ_per_m3_K": 1.31, "heat_carriers": {"median_free_path_nm": 20, "median_speed_km_per_s": 1.3, "median_lifetime_ps": 15, "percent_of_heat_capacity_that_carries_half_the_heat": 0.36}, "frequency_below_which_heat_is_carried_cm-1": {"50%": 15, "90%": 66}, "percent_of_heat_by_frequency_cm-1": {"0 to 10": 28, "10 to 20": 37, "20 to 30": 9, "30 to 40": 5, "40 to 50": 5, "50 to 60": 3, "60 to 70": 6, "70 to 80": 3, "over 80": 4}, "percent_of_heat_by_branch": {"1": 37, "2": 27, "3": 6, "4": 2, "5": 3, "6": 4, "7 to 24": 21}, "modes_that_carry_the_most_heat": [{"branch": 1, "at": "q = (1/9, 1/9, −1/9)", "equivalent_wavevectors": 4, "frequency_cm-1": 8, "speed_km_per_s": 1.6, "lifetime_ps": 65, "percent_of_heat": 4.0}, {"branch": 1, "at": "q = (1/9, 1/9, 0)", "equivalent_wavevectors": 4, "frequency_cm-1": 8, "speed_km_per_s": 1.6, "lifetime_ps": 52, "percent_of_heat": 3.2}, {"branch": 1, "at": "q = (1/9, 0, 0)", "equivalent_wavevectors": 2, "frequency_cm-1": 6, "speed_km_per_s": 1.3, "lifetime_ps": 110, "percent_of_heat": 2.7}, {"branch": 2, "at": "q = (0, 1/9, 0)", "equivalent_wavevectors": 2, "frequency_cm-1": 7, "speed_km_per_s": 1.6, "lifetime_ps": 79, "percent_of_heat": 2.6}, {"branch": 2, "at": "q = (0, 1/9, 1/9)", "equivalent_wavevectors": 4, "frequency_cm-1": 10, "speed_km_per_s": 1.4, "lifetime_ps": 54, "percent_of_heat": 2.5}, {"branch": 1, "at": "q = (0, 1/9, 1/9)", "equivalent_wavevectors": 4, "frequency_cm-1": 9, "speed_km_per_s": 1.2, "lifetime_ps": 64, "percent_of_heat": 2.5}, {"branch": 1, "at": "q = (0, 0, 1/9)", "equivalent_wavevectors": 2, "frequency_cm-1": 9, "speed_km_per_s": 1.4, "lifetime_ps": 73, "percent_of_heat": 2.3}, {"branch": 2, "at": "q = (0, 0, 1/9)", "equivalent_wavevectors": 2, "frequency_cm-1": 10, "speed_km_per_s": 1.5, "lifetime_ps": 60, "percent_of_heat": 2.1}], "heat_capacity_weighted_anharmonic_linewidth_percent_of_frequency": 7.6, "that_linewidth_without_four_phonon_scattering_percent": 4.0, "cubic_forces_at_classical_thermal_displacements_percent_of_harmonic": 26, "four_phonon_percent_of_heat_carrying_phonons_scattering": 38, "tunnelling_percent_of_conductivity": 24}, "structure": {"cell": {"a": 8.739, "b": 8.94, "c": 7.628, "beta": 124.69}, "sites": [["Ag", "4b", 0, 0.219, 0], ["Hg", "2a", 0.5279, 0, 0.4713], ["Sn", "2a", 0.0243, 0, 0.4622], ["Te", "2a", 0.6351, 0, 0.1879], ["Te", "4b", 0.1214, 0.2446, 0.7298], ["S", "2a", 0.1451, 0, 0.2423]], "relaxed_in": "r²SCAN+rVV10", "starting_structure": "a calculated one from the Open Quantum Materials Database"}, "ground_state": {"method": "r²SCAN+rVV10", "program": "dft", "energy_above_hull_meV_per_atom": 46, "magnetic_order": "none"}, "notes_on_the_results": {"notes": ["The direction of the lowest principal value lies 5° from the normal to b and c.", "The conductivity would be 76% higher without four-phonon scattering, and unchanged in the relaxation-time approximation.", "Our own correction for the longest sound waves, which phono3py's mesh samples poorly, gives 11% of the conductivity.", "Tunnelling isn't calculated again for the mean values without four-phonon scattering, with one isotope of each element and in grains, but is held at 0.09 W/(m K).", "By the fitted force constants, the lowest optical mode at Γ is 20 cm⁻¹, moving the atoms mostly along b, with 44% of its kinetic energy on Ag, 29% on Hg and 25% on Te (14% on Te1 and 11% on Te2); and the lowest mode of the waves that double the cell, at q = (0, 0, 1/2), is 15 cm⁻¹, with 62% of its kinetic energy on Ag and 31% on Te (21% on Te2). Under 40 cm⁻¹ the fit can be off by tens of cm⁻¹, and can hide a weak instability.", "At 300 K its phonons are strongly damped. Heat then also shifts their frequencies, which is left out, and can change the value by a third or more.", "A separate calculation of its harmonic spectrum, by frozen waves, found no imaginary mode at its own wavevectors."]}, "run_times": {"this_property": ["Drawing of randomly displaced supercells: 2 s on 4 vCPUs (Intel Xeon).", "r²SCAN+rVV10 single point, 68 runs: from 13 s (24 atoms, 32 k-points) to 1.8 min (40 atoms, 24 k-points) on 16 vCPUs, summing to 37 min.", "r²SCAN+rVV10 single point, 105 runs: from 36 s (32 atoms, 16 k-points) to 7.7 min (40 atoms, 24 k-points) on 4 vCPUs, summing to 3.1 h.", "r²SCAN+rVV10 single point, 9 runs: from 3 s (40 atoms, 16 k-points) to 4 s (40 atoms, 32 k-points) on one H100 GPU, summing to 33 s.", "phono3py and FourPhonon, phonon Boltzmann transport with three-phonon scattering and randomly sampled four-phonon processes, after a fit of force constants to given forces (8 atoms, 1,458 three-phonon q-points): 8.4 min on 16 vCPUs (AMD EPYC).", "Together these used 25 vCPU-hours and 33 s of an H100."]}}